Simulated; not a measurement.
{"formula": "Hf3Ru2", "space_group": "P4/mmm", "property": "Mössbauer parameters", "of": {"nucleus": "99Ru"}, "method": {"name": "r²SCAN", "program": "dft", "known_error": "In our tests its isomer shifts missed 11 measured ones by 0.06 mm/s on average, of a range of 1.9."}, "notes": ["The parameters are for atoms at rest. Velocities are for the γ ray of 89.4 keV. The coupling is eQVzz, for the excited level's tabulated quadrupole moment Q of +231 mb (Stone, IAEA, INDC(NDS)-0833, 2021). A site's number counts its element's sites in the structure's order.", "The isomer shift is against Ru metal, from the density at the nucleus by a straight line that is fitted to the measured shifts of 11 sites. Four of those are complex ions, which we calculated in salts of our own choice. We haven't compared this nucleus's calculated couplings with measured ones.", "Spin–orbit coupling is left out, which can move the gradients at and beside Hf. In our tests it moved some heavy elements' by next to nothing, and Bi's in Bi₂Se₃ by over half."], "structure": {"cell": {"a": 3.232, "c": 17.114}, "sites": [["Hf", "1a", 0, 0, 0], ["Hf", "1d", 0.5, 0.5, 0.5], ["Hf", "2g", 0, 0, 0.1892], ["Hf", "2g", 0, 0, 0.3776], ["Ru", "2h", 0.5, 0.5, 0.0943], ["Ru", "2h", 0.5, 0.5, 0.2827]], "relaxed_in": "r²SCAN", "starting_structure": "a calculated one from the Alexandria database"}, "values": {"sites": {"Ru1": {"isomer_shift_mm_per_s": -0.1, "quadrupole_coupling_mm_per_s": -0.02, "Vzz_1e21_V_per_m2": -0.28, "asymmetry": 0, "Vzz_axis": "along c"}, "Ru2": {"isomer_shift_mm_per_s": -0.08, "quadrupole_coupling_mm_per_s": 0}}, "mean_isomer_shift_mm_per_s": -0.09}, "ground_state": {"method": "r²SCAN", "program": "dft", "energy_above_hull_meV_per_atom": 24, "magnetic_order": "none"}, "notes_on_the_results": {"notes": ["By Löwdin's projections, Ru1's d orbitals hold 7.42 electrons, and dxy + dx²−y² − (dxz + dyz)/2 − dz² is −0.01, with z along the axis of Vzz; Ru2's d orbitals hold 7.42 electrons. These counts move charge from anions to cations, so they compare only between sites with like neighbours, and to about 0.03 electron. A positive imbalance makes Vzz more positive, but uneven p orbitals, which aren't counted, often outweigh it."]}, "run_times": {"this_property": ["r²SCAN single point with electric field gradients (10 atoms, 2,166 k-points): 29 s on 16 vCPUs (AMD EPYC).", "r²SCAN single point with electric field gradients (10 atoms, 1,024 k-points): 46 s on 4 vCPUs (AMD EPYC).", "r²SCAN single point (10 atoms, 484 k-points): 33 s on 4 vCPUs (AMD EPYC).", "Together these used 13 vCPU-minutes."]}}